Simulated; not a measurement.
{"formula": "RbKPtS2", "space_group": "Imm2", "property": "electric field gradients and quadrupole couplings", "method": {"name": "r²SCAN+rVV10", "program": "dft", "known_error": "In our tests on 74 crystals, 83 quadrupole couplings of various elements lay typically 10% from the measured ones, and within 25% four times in five, though small ones can be far off."}, "notes": ["The gradients are for atoms at rest. Vzz is the tensor's principal value of largest size. A coupling is the size of eQVzz/h, for the isotope's tabulated quadrupole moment Q (Stone, IAEA, INDC(NDS)-0833, 2021).", "Spin–orbit coupling is left out, which can move the gradients at and beside Pt. In our tests it moved some heavy elements' by next to nothing, and Bi's in Bi₂Se₃ by over half.", "The remaining notes are on the crystal's structure and ground state.", "The gap in r²SCAN+rVV10 is typically 20 to 30% too narrow, by our tests."], "caution": "Some of these results are doubtful; see the notes after them.", "structure": {"cell": {"a": 3.622, "b": 7.164, "c": 9.553}, "sites": [["Rb", "2a", 0, 0, 0], ["K", "2a", 0, 0, 0.3851], ["Pt", "2b", 0, 0.5, 0.1898], ["S", "4d", 0, 0.2137, 0.6904]], "relaxed_in": "r²SCAN+rVV10", "starting_structure": "a calculated one from the Open Quantum Materials Database"}, "values": {"sites": {"Rb": {"Vzz_1e21_V_per_m2": 3.96, "asymmetry": 0.57, "isotope": "87Rb", "quadrupole_coupling_size_MHz": 12.8, "highest_NQR_line_MHz": 6.73}, "K": {"Vzz_1e21_V_per_m2": 1.28, "asymmetry": 0.97, "Vzz_axis": "along a (towards a neighbouring K)", "isotope": "39K", "quadrupole_coupling_size_MHz": 1.87, "highest_NQR_line_MHz": 1.07}, "Pt": {"Vzz_1e21_V_per_m2": null}, "S": {"Vzz_1e21_V_per_m2": -10.6, "asymmetry": 0.6, "isotope": "33S", "quadrupole_coupling_size_MHz": 17.8, "highest_NQR_line_MHz": 9.42}}}, "ground_state": {"method": "r²SCAN+rVV10", "program": "dft", "energy_above_hull_meV_per_atom": 6, "magnetic_order": "none"}, "notes_on_the_results": {"notes": ["In 10²¹ V/m², Vzz comes out as +11.2 (asymmetry 0.96) at Pt. That isn't given as a value, since it's what is left of large parts that cancel, on which our codes have disagreed.", "Where the asymmetry is near 1, Vzz's sign and axis say little."]}, "run_times": {"this_property": ["r²SCAN+rVV10 single point with electric field gradients (5 atoms, 288 k-points): 22 s on 4 vCPUs (Intel Xeon)."]}}